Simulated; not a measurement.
{"formula": "Al4SiC4", "space_group": "P6_3mc", "property": "core-level binding energy in X-ray photoemission", "of": {"line": "Al 2p3/2"}, "method": {"name": "HSE06 without the valence electrons' spin–orbit coupling, with a core electron taken out of one atom in a supercell of 162 atoms, and the valence electrons relaxed (ΔSCF)", "program": "dft", "known_error": "In our tests without moments, this calculation in HSE06 missed 25 measured lines of B to Ti by 0.45 eV on average, mostly on the low side."}, "notes": ["The hole leaves the supercell charged. The DFT code adds 0.17 eV for its periodic images, with the electrons' permittivity of 6.8 to 7.8 that it gives in r²SCAN.", "Counted from the valence band's top, an energy tells as much of that top as of the atom's charge, and a spectrum that is counted from the Fermi level would lie higher.", "The sites of Al are numbered as the structure lists them, and a value without a site is the mean over its atoms.", "The energies are the calculation's own, with no measured line to set their scale. In the supercell, the DFT code's search for a lower state of the electrons was off. Satellites, vibrations and surfaces are left out.", "The remaining notes are on the crystal's structure and ground state.", "The gap in r²SCAN is typically 20 to 30% too narrow, by our tests."], "caution": "The crystal's structure or ground state is in some doubt; see the notes after the results.", "values": {"binding_energy_from_the_valence_band_top_eV": 72.19, "binding_energy_from_the_valence_band_top_by_site_eV": {"Al1": 71.37, "Al2": 71.4, "Al3": 73.03, "Al4": 72.97}, "counted_from": "the valence band's top"}, "structure": {"cell": {"a": 3.276, "c": 21.689}, "sites": [["Al", "2a", 0, 0, 0], ["Al", "2b", "1/3", "2/3", 0.0849], ["Al", "2b", "1/3", "2/3", 0.3035], ["Al", "2b", "1/3", "2/3", 0.8956], ["Si", "2a", 0, 0, 0.1858], ["C", "2a", 0, 0, 0.1], ["C", "2a", 0, 0, 0.3488], ["C", "2b", "1/3", "2/3", 0.2132], ["C", "2b", "1/3", "2/3", 0.9836]], "relaxed_in": "r²SCAN", "starting_structure": "a measured one from the Crystallography Open Database"}, "ground_state": {"method": "r²SCAN", "program": "dft", "energy_above_hull_meV_per_atom": 51, "magnetic_order": "none"}, "notes_on_the_results": {"notes": ["The same calculation in plain r²SCAN gives a mean of 74.13 eV. Part of that difference is the core's own, and alike in all of the element's crystals.", "The remaining notes are on the crystal's structure and ground state.", "Learned potentials relaxed some other structures of this formula and put them higher, and DFT didn't calculate them, so one may still be lower."]}, "run_times": {"this_property": ["HSE06 single point (18 atoms, 81 k-points): 13 s on 16 vCPUs (AMD EPYC).", "r²SCAN DFPT permittivity and Born charges with their ground state (18 atoms, 162 k-points, 162-point k-mesh for the density and further k-points of its own for the field's response): 13 s on 16 vCPUs (AMD EPYC).", "pydefect, image-charge correction: 2 s on 4 vCPUs (Intel Xeon).", "HSE06 ΔSCF core-level binding energy from a ground state and a spin-polarised core-hole run, 4 runs (162 atoms, 9 k-points): 19 to 40 min each on 32 vCPUs, summing to 2.1 h.", "r²SCAN single point (18 atoms, 81 k-points): 9 s on 4 vCPUs (AMD EPYC).", "r²SCAN ΔSCF core-level binding energy from a ground state and a spin-polarised core-hole run, 4 runs (162 atoms, 9 k-points): 1.7 to 2.7 min each on 16 vCPUs (AMD EPYC), summing to 8.9 min.", "Together these used 71 vCPU-hours."]}}